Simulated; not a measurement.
{"formula": "Cd2SeS", "space_group": "P-4m2", "property": "Pockels effect", "method": {"name": "r²SCAN perturbation theory for χ⁽²⁾, the Raman tensors and the Born charges, and r²SCAN+rVV10 finite displacements for the vibrations at Γ, in a clamped cell at 0 K and at low optical frequency", "program": "The DFT code, with our own scripts for combining those by Veithen, Gonze and Ghosez's formula", "known_error": "In our tests on three crystals whose gaps in r²SCAN are under 1.5 eV, CdSe's r was 0.9 times the measured one, GaAs's 1.4 times, and CuCl's had the wrong sign."}, "notes": ["r is in Voigt's notation, with x, y and z along a, b and c. Symmetry gives the entries that aren't listed, and all change sign in the inverted crystal.", "Each largest value is over all polarisations of the light and directions of the field. The field's sense, which isn't given, is the one that makes r positive, and its parts' signs follow that.", "A field E changes the refractive index n by −n³rE/2.", "The remaining notes are on the crystal's structure and ground state.", "The gap in r²SCAN+rVV10 is typically 20 to 30% too narrow, by our tests."], "values": {"largest_r_pm_per_V": 3.98, "largest_n3r_pm_per_V": 58.5, "largest_n3r_over_the_permittivity_along_the_field_pm_per_V": 6.21, "of_the_largest_r": {"light_polarised": "at θ = 55° from z and φ = 0° from x", "field": "at θ = 55° from z and φ = 0° from x", "electrons_part_pm_per_V": 2.85, "ions_part_pm_per_V": 1.12, "clamped_permittivity_along_the_field": 9.41, "vibrations_that_give_most": [{"frequency_cm-1": 177, "part_pm_per_V": 0.45, "kinetic_energy": "61% on Se and 37% on Cd"}, {"frequency_cm-1": 253, "part_pm_per_V": 0.3, "kinetic_energy": "81% on S and 15% on Cd"}, {"frequency_cm-1": 177, "part_pm_per_V": 0.2, "kinetic_energy": "70% on Se and 29% on Cd"}]}, "r_pm_per_V": {"r51": -3.45, "r13": -3.43}, "electrons_parts_pm_per_V": {"r51": -2.48, "r13": -2.46}, "ions_parts_pm_per_V": {"r51": -0.98, "r13": -0.97}, "refractive_indices_for_light_polarised": {"across c": 2.452, "along c": 2.447}}, "measured": ["Measured on Cd2SeS (alloy, P63mc): refractive index 2.35 (film, transmission)."], "structure": {"cell": {"a": 4.226, "c": 5.973}, "sites": [["Cd", "2g", 0, 0.5, 0.2621], ["Se", "1a", 0, 0, 0], ["S", "1c", 0.5, 0.5, 0.5]], "relaxed_in": "r²SCAN+rVV10", "starting_structure": "a calculated one from the Open Quantum Materials Database"}, "ground_state": {"method": "r²SCAN+rVV10", "program": "dft", "energy_above_hull_meV_per_atom": 7, "magnetic_order": "none"}, "notes_on_the_results": {"notes": ["The electrons' response keeps r²SCAN's own gap, which is about 1.3 eV on its k-mesh, though a mesh can miss the band edges. The cell is clamped, as above its acoustic resonances, so the part that a piezoelectric strain adds is left out.", "The product n³r is largest for about the same light and field as r.", "The ratio of n³r to the clamped permittivity along the field is largest for about the same light and field as r."]}, "run_times": {"this_property": ["r²SCAN DFPT Raman tensors and χ⁽²⁾ with their ground state (4 atoms, 144 k-points, 968-point k-mesh for the density and further k-points of its own for the field's response): 2.9 min on 16 vCPUs (AMD EPYC).", "r²SCAN+rVV10 finite-difference Γ-point phonons with their ground state (4 atoms, 216 k-points): 23 s on 16 vCPUs (AMD EPYC).", "r²SCAN DFPT permittivity and Born charges with their ground state (4 atoms, 216 k-points, 1,000-point k-mesh for the density and further k-points of its own for the field's response): 80 s on 4 vCPUs (AMD EPYC).", "Together these used 58 vCPU-minutes."]}}